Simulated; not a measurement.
{"formula": "Ti3Mo2Zn", "space_group": "Cmmm", "property": "orbital make-up of the electronic states", "method": {"name": "r²SCAN, with Löwdin's projections of the states", "program": "our DFT code", "known_error": "In our tests on 61 crystals, our DFT code and VASP agreed within 0.05 eV on a centre and 1 point on a share nine times in ten, but another choice of orbitals often changes a share by 10 to 60% of itself, and typically moves a centre by 0.1 eV, or by 0.3 for an early metal's d and 0.7 for a metal's p."}, "notes": ["Our DFT code projects the states on free atoms' orbitals, made orthogonal by Löwdin's method, and our own script averages over energy, so counts and shares are approximate.", "A shell's centre is the mean energy of the middle 80% of its filled states, over all its element's atoms, and its marks are the means around their 10% and 90% points. Its count includes its share of the bonds, so a formally empty shell has one too.", "In our tests against measurement (in arXiv:1505.05245 and arXiv:2007.11150), r²SCAN put the d states of Zn and Cd 1.6 to 3.2 eV too high.", "Energies are from the Fermi level, and states are counted down to −17 eV. A shell may have gaps between its marks, so its centre is a mean and needn't be a level. Weight in a distant band can pull a mark far out, and the centre too.", "Densities of states are of both spins, and are converged to about 5%, except beside narrow peaks and in dips. Those at the Fermi level are averaged over about 0.1 eV, so beside a steep edge they take in its tail.", "The rest of the states lies in shells that aren't named, such as most elements' outer s, or in no orbital, as between the atoms. Most metals' empty p shells aren't projected on, so their neighbours' counts and shares take in part of that weight."], "structure": {"cell": {"a": 4.452, "b": 12.963, "c": 3.239}, "sites": [["Ti", "2a", 0, 0, 0], ["Ti", "4i", 0, 0.3254, 0], ["Mo", "4j", 0, 0.1618, 0.5], ["Zn", "2c", 0.5, 0, 0.5]], "relaxed_in": "r²SCAN", "starting_structure": "a calculated one from the Alexandria database"}, "values": {"filled_shells": {"Ti 3d": {"electrons_per_atom": 2.9, "centre_eV": -1.48, "lower_mark_eV": -3.3, "upper_mark_eV": -0.3}, "Mo 4d": {"electrons_per_atom": 5.6, "centre_eV": -1.69, "lower_mark_eV": -3.2, "upper_mark_eV": -0.4}, "Zn 3d": {"electrons_per_atom": 9.9, "centre_eV": -7.1, "lower_mark_eV": -7.2, "upper_mark_eV": -7.0}}, "states_at_the_fermi_level_per_eV_per_atom": 0.83, "mean_states_per_eV_per_atom_in_ranges_from_the_fermi_level": {"−1.5 to 0 eV": 1.34, "−0.3 to 0 eV": 1.02, "0 to 0.3 eV": 0.73, "0 to 1.5 eV": 0.65}, "shares_at_the_fermi_level_percent": {"Ti 3d": 50, "Mo 4d": 30, "the rest": 19}, "states_at_the_fermi_level_per_eV_per_atom_of_its_element": {"Ti 3d": 0.84, "Mo 4d": 0.75, "Zn 3d": 0.021}}, "ground_state": {"method": "r²SCAN", "program": "our DFT code", "energy_above_hull_meV_per_atom": 23, "magnetic_order": "none"}, "notes_on_the_results": {"notes": ["Within 1.5 eV of the Fermi level the density of states, per eV and atom and averaged over about 0.1 eV, is highest (1.59) at −1.30 eV. It stays above half of that from −1.63 to +0.08 eV, which reaches beyond those 1.5 eV. Within 1.5 eV of the Fermi level it is lowest (0.47) at +1.05 eV."]}, "run_times": {"this_property": ["Our DFT code, r²SCAN single point with density of states (6 atoms, 891 k-points, 5,120-point k-mesh for the density of states): 18 s on 16 vCPUs (AMD EPYC)."]}}